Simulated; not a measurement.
{"formula": "Cu2Ge3Te4", "space_group": "C2/m", "property": "effective masses", "method": {"name": "r²SCAN+rVV10 without spin–orbit coupling or phonons, as the bare bands' conductivity masses, averaged over each edge's carriers at 300 K", "program": "The DFT code and BoltzTraP2 26.3.1"}, "notes": ["A carrier's mass is the harmonic mean over directions.", "The distance to the next band is the least at one k-point, among the states within 0.1 eV of the edge.", "Spin–orbit coupling on its heavy atoms can change the masses markedly.", "Coordinates of k are in the reciprocal axes of the conventional cell.", "The remaining notes are on the crystal's structure and ground state.", "r²SCAN+rVV10 puts Cu's and Ag's filled d levels too high, so such a compound's gap is typically 0.6 to 1.1 eV too narrow, and can close."], "caution": "Some of these results are doubtful; see the notes after them.", "values": {"electron_mass_mₑ": 0.19, "electron_masses_by_direction_mₑ": {"normal to the bc plane": 0.099, "along b": 0.22, "along c": 0.69}, "electron_density_of_states_mass_mₑ": 0.55, "effective_density_of_conduction_states_at_300_K_per_cm3": 1e+19, "conduction_bottom_at": "zone-boundary point k = (0.5, 0.5, 0)", "distance_to_the_next_conduction_band_eV": 0.46, "hole_mass_mₑ": 0.21, "hole_masses_by_direction_mₑ": {"along b": 0.12, "at 4° from the normal to the bc plane": 0.27, "at 4° from c": 0.47}, "hole_density_of_states_mass_mₑ": 0.44, "effective_density_of_valence_states_at_300_K_per_cm3": 7.4e+18, "valence_top_at": "near k = (0.03, 0.16, −0.02)", "distance_to_the_next_valence_band_eV": 0.16}, "structure": {"cell": {"a": 13.747, "b": 4.232, "c": 9.433, "beta": 127.75}, "sites": [["Cu", "4i", 0.3038, 0, 0.5918], ["Ge", "2a", 0, 0, 0], ["Ge", "4i", 0.3741, 0, 0.2357], ["Te", "4i", 0.0662, 0, 0.36], ["Te", "4i", 0.3167, 0, 0.8966]], "relaxed_in": "r²SCAN+rVV10", "starting_structure": "a calculated one from the Alexandria database"}, "ground_state": {"method": "r²SCAN+rVV10", "program": "dft", "energy_above_hull_meV_per_atom": 125, "magnetic_order": "none"}, "notes_on_the_results": {"notes": ["The gap of these bands, 0.25 eV, is well under HSE06's with spin–orbit coupling, 0.65, so a light band's mass is probably too light.", "The interpolation failed our checks on a uniform k-mesh of 240 points, so these masses are from one of 756, with any finer points near the band edges."], "on_the_method": {"known_error": "These bands' gap is far from HSE06's, which our tests don't cover, and a light band's mass can then be off by a factor of two or more."}}, "run_times": {"this_property": ["r²SCAN+rVV10 single point with band energies, 10 runs (9 atoms, 120 k-points): from 7 s (bands at 72 k-points) to 31 s (bands at 755 k-points) on 16 vCPUs (AMD EPYC), summing to 3.0 min.", "r²SCAN+rVV10 single point with band energies, 2 runs (9 atoms, 120 k-points, bands at 1 k-point): 11 to 12 s each on 4 vCPUs (AMD EPYC).", "BoltzTraP2, band interpolation and Boltzmann transport (9 atoms, 4 bands, 573 irreducible k-points): 7 s on 4 vCPUs (AMD EPYC).", "BoltzTraP2, band interpolation and Boltzmann transport (9 atoms, 4 bands, 1,698 irreducible k-points): 22 s on 32 vCPUs (AMD EPYC).", "Together these used 61 vCPU-minutes."]}}